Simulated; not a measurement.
{"material": "amorphous SiO₂/largely crystalline HfO₂ with an oxide layer of 75% Ge and 25% B", "family": "dipole layers between amorphous silica and largely crystalline hafnia", "design": {"dopant": "Ge", "codopant": "B", "share": 25}, "added_cations_1e14_per_cm2": {"B": 1.81, "Ge": 5.44}, "method": "Learned potentials made this structure. NEP89 quenched the two films, and PET-MAD relaxed them, and then, with every mass set to 25 u, melted the middle of the stack at 5000 K, held it at 3200 K for 4.5 ps, cooled it to 1400 K in 9 ps and then to 100 K, and relaxed it. r²SCAN at 500 eV (PAW, Γ point, dipole correction) then relaxed it for up to 12 steps, towards 0.12 eV/Å. Atoms tagged 0 stayed where the potentials put them, and those tagged 2 moved as one body. The undoped stacks' and crystalline oxides' values were calculated beforehand in the DFT code, with the same PAW files. A threshold shift is the vacuum step of a blank, which is the same stack with a layer of HfO₂, less this stack's.", "check_against_measurements": "This method missed its check: for six elements, differences between mean shifts were 0.32 V off, where 0.25 was allowed and predicting no change gives 0.44. That supports a large change's direction, and not its size. The other quantities are unchecked. No measured shift was compared for B. No measured shift was compared for Ge.", "limits": "There is no silicon channel, gate metal or fixed charge, and the layer was put at the interface by hand. The potentials have no explicit long-range electrostatics. PET-MAD's energies favour large dipoles more than r²SCAN's do, so it probably exaggerates differences between layers. The slab's free faces can set its gap. The melt's height is fixed by an assumed volume for each oxide, which the added thickness mostly repeats.", "note": "This is one small glass. Its step scatters from glass to glass by 0.6 to 1.2 V, depending on the layer, so only the mean of many is a prediction. A state's shares are as the DFT code divides it among the atoms, and another division would give other shares.", "zero_of_the_shifts": "The blank only adds HfO₂ to HfO₂, which should shift nothing, yet its vacuum step lies 0.26 ± 0.05 V from that of the stack with no layer, for an unknown cause. So the zero of these shifts is unsure by about that much, and those from the blank were mostly more negative than the measured ones. This layer's mean shift is negative from the blank and positive from the stack with no layer, so the calculation doesn't show which way it moves a threshold.", "threshold_shift_of_all_cells_V": {"mean": -0.161, "standard_error": 0.087, "cells": 124, "mean_from_the_stack_with_no_layer": 0.099}, "r2SCAN": {"vacuum_step_hafnia_less_silica_eV": -1.434, "slab_gap_eV": 4.322, "highest_filled_state_shares": {"O": 0.96, "Si": 0.0, "Hf": 0.04, "B": 0.0, "Ge": 0.0}, "lowest_empty_state_shares": {"O": 0.55, "Si": 0.01, "Hf": 0.27, "B": 0.0, "Ge": 0.16}, "threshold_shift_V": 0.011, "largest_force_left_eV_per_angstrom": 0.101, "dopants": {"B": {"effective_coordination_number": 2.97, "oxygen_bond_angstrom": 1.367, "share_of_its_oxygens_on_Si": 0.33, "share_of_its_oxygens_on_Hf": 0.67}, "Ge": {"effective_coordination_number": 4.1, "oxygen_bond_angstrom": 1.768, "share_of_its_oxygens_on_Si": 0.2, "share_of_its_oxygens_on_Hf": 0.6}}, "Si_O_Si_bridges": 44, "oxygens_on_one_Si": 8, "O_O_bonds": 0}, "structure_from_the_learned_potentials": {"cell_angstrom": [10.5, 10.5, 29.0], "elements": "O O Si O O O O O O Si Si O Si Si Si O O O Si O O O Si O O O Si Si O O Si O O O Si O Si O O Si O O O O O Si O Si O Si Si O O Si Si Si O O O O O Si O O O O Si Si O O O O Hf Hf O Hf O O Hf O Hf O O Hf Hf O Hf O Hf O O O O O O Hf O O O O O Hf O Hf O O Hf Hf O O Hf O O O O O O O O O Hf O O O O Hf O O Hf Hf Hf O O Hf O Hf Hf O O O O O Hf O O B O O O O O B O Ge O O Ge Ge Ge Ge O O O O Ge O O", "tags": "10000100011111010100010000011110100100011101110110011100100100010010101011121212111122212122221111112211112121212221212212112212111122222222112211111111111111111111111", "positions_angstrom": [[5.617, 2.324, 11.997], [2.27, 1.735, 8.389], [4.449, 5.534, 6.192], [8.019, 7.15, 5.199], [8.524, 3.012, 6.423], [10.079, 5.343, 10.364], [5.318, 6.712, 5.451], [0.569, 9.319, 8.639], [6.514, 10.289, 7.689], [3.043, 0.804, 9.504], [1.943, 8.157, 11.83], [5.741, 8.594, 9.688], [0.945, 0.508, 11.869], [0.88, 1.63, 14.783], [6.81, 8.898, 8.507], [9.985, 0.603, 11.129], [5.598, 1.404, 5.826], [8.327, 9.022, 9.122], [6.651, 0.181, 6.091], [6.735, 7.722, 7.397], [9.37, 0.597, 7.843], [5.418, 10.011, 11.838], [8.494, 4.187, 7.536], [1.124, 5.967, 8.314], [9.398, 8.479, 6.89], [2.342, 7.92, 7.168], [1.857, 1.486, 6.801], [9.899, 3.719, 10.157], [4.574, 1.143, 9.944], [2.111, 7.094, 13.08], [8.577, 1.357, 11.464], [7.057, 4.287, 8.236], [2.237, 5.308, 10.557], [2.818, 5.676, 6.097], [5.484, 4.293, 8.581], [1.095, 4.521, 12.833], [4.62, 2.615, 6.324], [8.17, 0.663, 5.654], [8.886, 5.684, 7.12], [5.029, 8.573, 11.149], [1.214, 9.489, 12.379], [8.096, 2.584, 15.072], [1.88, 10.378, 6.569], [5.22, 4.272, 10.159], [0.38, 3.094, 15.381], [0.967, 6.101, 9.914], [4.791, 5.529, 7.787], [1.876, 4.033, 11.494], [3.416, 8.454, 11.22], [1.972, 9.331, 7.803], [1.638, 6.504, 6.848], [8.806, 2.954, 11.093], [0.999, 1.538, 13.138], [4.845, 3.706, 11.627], [9.27, 1.555, 6.519], [6.573, 7.714, 5.777], [1.032, 7.55, 10.614], [0.367, 1.914, 6.242], [4.869, 4.063, 5.592], [7.264, 0.91, 10.59], [4.868, 2.918, 7.926], [9.285, 6.987, 6.238], [3.149, 9.836, 8.795], [3.279, 3.321, 11.796], [9.59, 3.572, 8.564], [6.321, 9.27, 5.304], [5.71, 0.95, 11.101], [9.541, 9.507, 8.146], [2.151, 0.782, 10.836], [3.066, 2.214, 6.004], [0.848, 3.119, 10.619], [0.346, 6.641, 5.846], [3.109, 1.276, 17.241], [8.604, 4.597, 19.382], [5.007, 9.596, 15.005], [3.174, 0.739, 22.264], [6.694, 5.904, 20.131], [8.424, 9.831, 21.785], [5.152, 9.552, 19.642], [6.672, 7.426, 23.798], [9.018, 4.203, 15.567], [10.151, 0.578, 15.13], [10.117, 5.773, 20.196], [8.448, 0.826, 19.254], [10.173, 5.987, 22.275], [3.17, 4.613, 23.749], [8.427, 3.322, 23.371], [0.312, 5.54, 15.224], [4.925, 8.574, 23.369], [6.658, 0.486, 20.136], [1.425, 7.103, 21.983], [4.922, 1.858, 21.978], [4.924, 7.105, 21.98], [3.172, 9.863, 23.732], [8.173, 6.726, 18.558], [9.642, 7.928, 17.805], [9.364, 7.953, 15.881], [5.122, 1.759, 16.23], [10.495, 0.681, 20.057], [8.905, 9.694, 18.296], [10.172, 7.425, 23.798], [3.174, 5.986, 22.275], [0.482, 8.225, 19.37], [1.672, 9.823, 19.573], [6.426, 8.15, 19.385], [9.371, 4.486, 17.47], [6.673, 5.989, 22.272], [5.027, 5.578, 16.227], [10.178, 2.173, 23.792], [2.079, 10.201, 17.704], [8.424, 8.577, 23.37], [2.748, 1.139, 19.987], [8.429, 4.581, 21.792], [1.428, 1.857, 21.973], [1.419, 9.829, 21.785], [0.886, 6.465, 17.627], [6.676, 9.869, 23.741], [3.34, 8.776, 19.824], [4.929, 9.83, 21.786], [10.178, 4.615, 23.749], [1.43, 6.362, 19.552], [3.174, 2.169, 23.798], [6.764, 3.682, 19.122], [6.043, 7.345, 16.331], [4.919, 4.579, 21.793], [4.923, 3.322, 23.373], [4.472, 2.952, 18.394], [6.674, 4.616, 23.743], [1.338, 4.525, 16.856], [4.889, 4.634, 19.592], [1.126, 2.559, 19.72], [2.324, 1.315, 15.431], [8.422, 7.106, 21.981], [10.176, 0.738, 22.265], [6.674, 2.176, 23.794], [1.424, 8.573, 23.37], [6.674, 0.74, 22.266], [3.176, 7.423, 23.801], [10.173, 9.867, 23.74], [8.425, 1.857, 21.978], [3.284, 5.823, 20.227], [1.544, 4.414, 18.958], [1.426, 3.322, 23.371], [1.424, 4.578, 21.79], [6.388, 4.156, 16.471], [5.213, 6.269, 12.832], [8.205, 0.93, 12.983], [9.898, 7.042, 13.15], [8.031, 5.659, 14.693], [7.41, 1.59, 17.706], [3.111, 4.881, 16.152], [7.059, 6.986, 19.326], [4.985, 6.695, 14.141], [5.819, 0.142, 16.199], [9.562, 2.848, 19.579], [4.835, 5.851, 18.123], [5.936, 8.127, 14.798], [6.113, 2.782, 17.567], [8.489, 0.95, 14.711], [0.787, 6.057, 13.615], [4.978, 10.276, 17.751], [1.551, 2.417, 17.757], [5.184, 4.918, 12.659], [7.45, 10.361, 15.618], [8.716, 7.246, 14.43], [5.526, 7.193, 11.881], [7.387, 8.237, 13.827]]}, "structure_after_r2SCAN": {"cell_angstrom": [10.5, 10.5, 29.0], "elements": "O O Si O O O O O O Si Si O Si Si Si O O O Si O O O Si O O O Si Si O O Si O O O Si O Si O O Si O O O O O Si O Si O Si Si O O Si Si Si O O O O O Si O O O O Si Si O O O O Hf Hf O Hf O O Hf O Hf O O Hf Hf O Hf O Hf O O O O O O Hf O O O O O Hf O Hf O O Hf Hf O O Hf O O O O O O O O O Hf O O O O Hf O O Hf Hf Hf O O Hf O Hf Hf O O O O O Hf O O B O O O O O B O Ge O O Ge Ge Ge Ge O O O O Ge O O", "tags": "10000100011111010100010000011110100100011101110110011100100100010010101011121212111122212122221111112211112121212221212212112212111122222222112211111111111111111111111", "positions_angstrom": [[5.644, 2.333, 11.988], [2.27, 1.735, 8.389], [4.449, 5.534, 6.192], [8.019, 7.15, 5.199], [8.524, 3.012, 6.423], [10.109, 5.363, 10.362], [5.318, 6.712, 5.451], [0.569, 9.319, 8.639], [6.514, 10.289, 7.689], [3.073, 0.81, 9.488], [1.96, 8.212, 11.806], [5.717, 8.614, 9.651], [0.968, 0.55, 11.82], [0.976, 1.735, 14.706], [6.81, 8.898, 8.507], [10.034, 0.644, 11.034], [5.598, 1.404, 5.826], [8.326, 9.022, 9.122], [6.651, 0.181, 6.091], [6.735, 7.722, 7.397], [9.37, 0.597, 7.843], [5.475, 10.022, 11.809], [8.494, 4.187, 7.536], [1.124, 5.967, 8.314], [9.398, 8.479, 6.89], [2.342, 7.92, 7.168], [1.857, 1.486, 6.801], [9.928, 3.743, 10.146], [4.607, 1.144, 9.922], [2.148, 7.149, 13.046], [8.624, 1.373, 11.415], [7.057, 4.287, 8.236], [2.277, 5.332, 10.532], [2.818, 5.676, 6.097], [5.484, 4.293, 8.581], [1.129, 4.556, 12.781], [4.62, 2.615, 6.324], [8.17, 0.663, 5.654], [8.886, 5.684, 7.12], [5.041, 8.599, 11.118], [1.207, 9.532, 12.349], [8.226, 2.649, 14.913], [1.88, 10.378, 6.569], [5.238, 4.279, 10.161], [0.464, 3.188, 15.299], [0.995, 6.12, 9.91], [4.791, 5.529, 7.787], [1.914, 4.05, 11.457], [3.434, 8.53, 11.221], [1.972, 9.331, 7.803], [1.638, 6.504, 6.848], [8.848, 2.982, 11.099], [1.011, 1.612, 13.059], [4.874, 3.72, 11.634], [9.27, 1.555, 6.519], [6.573, 7.714, 5.777], [1.074, 7.575, 10.589], [0.367, 1.914, 6.242], [4.869, 4.063, 5.592], [7.296, 0.951, 10.554], [4.868, 2.918, 7.926], [9.285, 6.987, 6.238], [3.149, 9.836, 8.795], [3.308, 3.338, 11.784], [9.59, 3.572, 8.564], [6.321, 9.27, 5.304], [5.746, 0.968, 11.078], [9.541, 9.507, 8.146], [2.206, 0.811, 10.831], [3.066, 2.214, 6.004], [0.889, 3.148, 10.57], [0.346, 6.641, 5.846], [3.284, 1.422, 17.088], [8.826, 4.763, 19.263], [5.107, 9.719, 14.882], [3.417, 0.882, 22.108], [6.929, 6.057, 19.973], [8.667, 9.974, 21.629], [5.37, 9.695, 19.498], [6.916, 7.569, 23.642], [9.066, 4.296, 15.484], [10.281, 0.66, 15.103], [10.358, 5.932, 20.044], [8.684, 0.969, 19.109], [10.416, 6.13, 22.119], [3.413, 4.756, 23.593], [8.67, 3.465, 23.216], [0.359, 5.628, 15.132], [5.168, 8.717, 23.213], [6.892, 0.622, 19.981], [1.668, 7.246, 21.827], [5.165, 2.0, 21.822], [5.167, 7.248, 21.824], [3.415, 10.006, 23.576], [8.408, 6.894, 18.407], [9.864, 8.08, 17.617], [9.46, 8.064, 15.708], [5.312, 1.893, 16.088], [10.732, 0.83, 19.908], [9.145, 9.844, 18.151], [10.415, 7.568, 23.642], [3.417, 6.129, 22.119], [0.722, 8.373, 19.188], [1.891, 9.975, 19.415], [6.632, 8.293, 19.218], [9.548, 4.603, 17.358], [6.916, 6.132, 22.116], [5.201, 5.656, 16.067], [10.421, 2.315, 23.636], [2.281, 10.337, 17.538], [8.667, 8.72, 23.214], [2.972, 1.292, 19.825], [8.672, 4.724, 21.636], [1.671, 2.0, 21.817], [1.662, 9.971, 21.629], [1.073, 6.601, 17.455], [6.919, 10.012, 23.585], [3.557, 8.928, 19.68], [5.172, 9.972, 21.63], [10.422, 4.758, 23.593], [1.665, 6.52, 19.375], [3.417, 2.312, 23.642], [6.994, 3.833, 18.964], [6.184, 7.448, 16.187], [5.162, 4.722, 21.637], [5.166, 3.465, 23.217], [4.693, 3.091, 18.267], [6.917, 4.758, 23.587], [1.472, 4.636, 16.71], [5.124, 4.786, 19.443], [1.343, 2.732, 19.594], [2.454, 1.464, 15.292], [8.665, 7.249, 21.825], [10.419, 0.88, 22.109], [6.917, 2.318, 23.638], [1.667, 8.715, 23.214], [6.917, 0.883, 22.11], [3.419, 7.566, 23.645], [10.416, 10.01, 23.584], [8.668, 2.0, 21.822], [3.513, 5.961, 20.07], [1.755, 4.568, 18.804], [1.67, 3.464, 23.215], [1.667, 4.72, 21.634], [6.613, 4.266, 16.321], [5.244, 6.303, 12.77], [8.302, 0.894, 12.925], [9.938, 7.072, 13.003], [8.091, 5.755, 14.588], [7.636, 1.722, 17.571], [3.27, 4.965, 16.029], [7.284, 7.139, 19.161], [5.04, 6.804, 14.052], [5.953, 0.255, 16.061], [9.79, 3.008, 19.464], [5.052, 5.964, 17.952], [6.019, 8.241, 14.67], [6.329, 2.9, 17.443], [8.626, 1.005, 14.638], [0.815, 6.108, 13.52], [5.145, 10.418, 17.622], [1.735, 2.552, 17.632], [5.208, 4.941, 12.664], [7.583, 10.416, 15.539], [8.772, 7.334, 14.288], [5.532, 7.185, 11.779], [7.446, 8.316, 13.663]]}, "run_times": ["melt and quench of 2 cells with the learned potential PET-MAD, 64 runs (167 atoms): 2,628 to 5,734 s each on 4 vCPUs (AMD EPYC, Intel Xeon).", "r²SCAN relaxation, 127 runs (167 atoms): 89 to 947 s each on 16 vCPUs (AMD EPYC, Intel Xeon).", "HSE06 single point, 4 runs (167 atoms): 550 to 1,149 s each on 16 vCPUs (AMD EPYC, Intel Xeon)."]}